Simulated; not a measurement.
{"formula": "Y3Mg3Pd2Pt", "space_group": "P-62m", "property": "optical response and colour of a metal", "method": {"name": "r²SCAN", "program": "dft", "known_error": "In our tests on 21 metals, its reflectance near 633 nm missed the measured one by 4 percentage points in the median, but by 19 to 28 in copper, TiN and AuAl₂, and in an earlier test by 38 in VN."}, "notes": ["The spectrum is that of independent particles, without local fields or spin–orbit coupling. The free electrons' damping isn't calculated, but taken as 0.1 eV. The transitions between bands are smeared by 0.1 eV, and their lifetimes, which would smooth peaks and dips, are left out.", "A reflectance is a flat surface's at normal incidence, and the colour is that of its mirror reflection in daylight. They and ε are means over polarisations. The film is free-standing and has that mean ε, and the sunlight is AM1.5G. The sphere is far smaller than the wavelength, and a value for a range is a mean over photon energy. The dip is the lowest clear local minimum from 390 to 750 nm, and its place is only rough.", "The lowest plasmon is taken as the first energy at which ε₁ rises through zero with an ε₂ under 2, or under 5 if that zero is sharp. The strongest peak of energy loss can lie far higher. Over 8 eV ε₁ often grazes zero, so the plasmon can be many eV wide, and another zero could have counted. Its energy hasn't been tested against measurement."], "values": {"unscreened_plasma_energy_of_free_electrons_eV": 3.41, "least_unscreened_plasma_energy_over_polarisations_eV": 2.76, "polarisation_of_plasmon_and_onset": "along c", "lowest_plasmon_eV": 11.62, "interband_onset_eV": null, "reflectance_percent": {"450 nm": 47, "550 nm": 60, "633 nm": 61, "650 nm": 62}, "permittivity_at_633_nm": {"ε1": -7.5, "ε2": 14}, "dip_in_reflectance": {"wavelength_nm": 400, "reflectance_percent": 38}, "interband_ε2": {"0.5 eV": 95, "0.75 eV": 55, "1 eV": 38, "1.25 eV": 23, "1.5 eV": 18, "2 eV": 14, "3 eV": 7.3, "5 eV": 5.3}, "plasmonic_quality_−ε1/ε2_at_633_nm": 0.54, "colour_CIELAB": {"L*": 81, "a*": -3, "b*": 11, "C*": 11}, "sunlight_absorbed_by_an_opaque_piece_percent": 37, "daylight_through_a_10_nm_film_percent": 34, "width_of_hyperbolic_range_eV": 0.0, "absorption_of_a_small_sphere_in_water_um2_per_um3": {"400 to 700 nm": 27, "700 to 1350 nm": 5.8}, "mean_interband_ε2_from_800_to_2500_nm": 41}, "structure": {"cell": {"a": 7.381, "c": 4.111}, "sites": [["Y", "3f", 0.4078, 0, 0], ["Mg", "3g", 0.7569, 0, 0.5], ["Pd", "2d", "1/3", "2/3", 0.5], ["Pt", "1a", 0, 0, 0]], "relaxed_in": "r²SCAN", "starting_structure": "a calculated one from the Open Quantum Materials Database"}, "ground_state": {"method": "r²SCAN", "program": "dft", "energy_above_hull_meV_per_atom": 5, "magnetic_order": "none"}, "notes_on_the_results": {"notes": ["The free electrons' plasma energy is 3.41 eV (2.8 across c and 4.4 along c). The plasmon is given for light polarised along c, where the crystal conducts best. With the transitions between bands, the lowest plasmon lies at 11.62 eV, where that polarisation's ε₁ rises through zero and ε₂, with the free electrons' part, is 0.95.", "Up to 8 eV, the mean ε₂ of the transitions between bands has a local peak of 9.5 at 3.4 eV. For light polarised along c, the ε₂ of the transitions between bands is already over 1 at 0.3 eV, the lowest energy that is looked at, so no onset is given. A clear window, in which it stays under 1 just above the plasmon, is looked for only where the plasmon lies under 5 eV.", "Between 0.5 and 5 eV, a small sphere of it in water absorbs with its most prominent peak at 2.91 eV, where its cross-section for each volume is 40 μm² per μm³ and ε is −1.7 + 6.5i for the polarisation that absorbs most. By 5 eV that cross-section has risen further, to 83. The sphere's plasmon needs ε₁ near −3.5 and a small ε₂.", "From 3.08 eV to 3.28 eV, ε₁ is negative for one polarisation and positive for another. But to count as hyperbolic it has to be larger in size than ε₂ in both, and no such range is 0.05 eV wide. Within that stretch it comes nearest at 3.13 eV, where ε is 0.41 + 7.4i across c and −0.49 + 8.8i along c."]}, "run_times": {"this_property": ["r²SCAN single point with independent-particle optics (9 atoms, 396 k-points, 147 bands, k·p interpolation between the k-points): 98 s on 4 vCPUs (AMD EPYC)."]}}